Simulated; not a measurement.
{"formula": "Ta3NbOs2", "space_group": "Cmmm", "property": "optical response and colour of a metal", "method": {"name": "r²SCAN", "program": "dft", "known_error": "In our tests on 21 metals, its reflectance near 633 nm missed the measured one by 4 percentage points in the median, but by 19 to 28 in copper, TiN and AuAl₂, and in an earlier test by 38 in VN."}, "notes": ["The spectrum is that of independent particles, without local fields or spin–orbit coupling. The free electrons' damping isn't calculated, but taken as 0.1 eV. The transitions between bands are smeared by 0.1 eV, and their lifetimes, which would smooth peaks and dips, are left out.", "A reflectance is a flat surface's at normal incidence, and the colour is that of its mirror reflection in daylight. They and ε are means over polarisations. The film is free-standing and has that mean ε, and the sunlight is AM1.5G. The sphere is far smaller than the wavelength, and a value for a range is a mean over photon energy.", "The lowest plasmon is taken as the first energy at which ε₁ rises through zero with an ε₂ under 2, or under 5 if that zero is sharp. The strongest peak of energy loss can lie far higher. Over 8 eV ε₁ often grazes zero, so the plasmon can be many eV wide, and another zero could have counted. Its energy hasn't been tested against measurement."], "structure": {"cell": {"a": 4.53, "b": 13.694, "c": 3.182}, "sites": [["Ta", "2a", 0, 0, 0], ["Ta", "4i", 0, 0.3326, 0], ["Nb", "2c", 0.5, 0, 0.5], ["Os", "4j", 0, 0.1692, 0.5]], "relaxed_in": "r²SCAN", "starting_structure": "a calculated one from the Alexandria database"}, "values": {"unscreened_plasma_energy_of_free_electrons_eV": 4.26, "least_unscreened_plasma_energy_over_polarisations_eV": 3.9, "polarisation_of_plasmon_and_onset": "along a", "lowest_plasmon_eV": 15.8, "interband_onset_eV": null, "reflectance_percent": {"450 nm": 56, "550 nm": 59, "633 nm": 60, "650 nm": 59}, "permittivity_at_633_nm": {"ε1": 8.1, "ε2": 35}, "interband_ε2": {"0.5 eV": 49, "0.75 eV": 39, "1 eV": 35, "1.25 eV": 43, "1.5 eV": 39, "2 eV": 35, "3 eV": 25, "5 eV": 15}, "colour_CIELAB": {"L*": 81, "a*": 0, "b*": 3, "C*": 3}, "sunlight_absorbed_by_an_opaque_piece_percent": 40, "daylight_through_a_10_nm_film_percent": 13, "width_of_hyperbolic_range_eV": 0.0, "absorption_of_a_small_sphere_in_water_um2_per_um3": {"400 to 700 nm": 8.7, "700 to 1350 nm": 3.0}, "mean_interband_ε2_from_800_to_2500_nm": 40}, "ground_state": {"method": "r²SCAN", "program": "dft", "energy_above_hull_meV_per_atom": 31, "magnetic_order": "none"}, "notes_on_the_results": {"notes": ["The free electrons' plasma energy is 4.26 eV (4.5 along a, 3.9 along b and 4.4 along c). The plasmon is given for light polarised along a, where the crystal conducts best. That polarisation's ε₁ first rises through zero at 0.69 eV, but with an ε₂ of 37 that is too damped to count as a plasmon. The lowest zero that is sharp, or has little loss, is the plasmon at 15.80 eV.", "Up to 8 eV, the mean ε₂ of the transitions between bands has a local peak of 43 at 1.3 eV. For light polarised along a, the ε₂ of the transitions between bands is already over 1 at 0.3 eV, the lowest energy that is looked at, so no onset is given. A clear window, in which it stays under 1 just above the plasmon, is looked for only where the plasmon lies under 5 eV.", "At 633 nm, depending on the polarisation, it reflects 61% along a, 60% along b and 58% along c, a contrast of 3 points.", "The absorption of a small sphere of it in water has no strong, clear peak between 0.5 and 5 eV, but rises to 34 μm² per μm³ by 5 eV. The sphere's plasmon needs ε₁ near −3.5 and a small ε₂.", "From 2.55 eV to 4.19 eV, ε₁ is negative for one polarisation and positive for another, and that is the widest of several such stretches. But to count as hyperbolic it has to be larger in size than ε₂ in both, and no such range is 0.05 eV wide. Within that stretch it comes nearest at 3.32 eV, where ε is 2.3 + 21i along a, −0.98 + 20i along b and −5.0 + 24i along c.", "The remaining notes are on the crystal's structure and ground state.", "The crystal lies 31 meV per atom above another structure of this formula, one from our own calculations in space group P-3m1."]}, "run_times": {"this_property": ["r²SCAN single point with independent-particle optics (6 atoms, 640 k-points, 160-point k-mesh for the optics, 104 bands, k·p interpolation between the k-points): 80 s on 4 vCPUs (Intel Xeon)."]}}